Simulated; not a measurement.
{"formula": "AlAs", "space_group": "F-43m", "property": "spin–orbit splittings at the band edges", "method": {"name": "r²SCAN with spin–orbit coupling", "program": "dft", "known_error": "In our tests on 11 semiconductors with no atom heavier than tellurium, r²SCAN's split-off energies were typically 5% under the measured ones (in Carrier and Wei, arXiv:cond-mat/0403409), while its gaps are usually too narrow, and its spin splittings have had only one test against measurement (Sakano et al., arXiv:1205.3005)."}, "notes": ["The bands, and so the gap, were made self-consistent with spin–orbit coupling, with no atom moved.", "The remaining notes are on the crystal's structure and ground state.", "The gap in r²SCAN is typically 20 to 30% too narrow, by our tests."], "values": {"r²SCAN_gap_without_the_coupling_eV": 1.81, "r²SCAN_gap_with_the_coupling_eV": 1.72, "valence_top_at": "Γ", "conduction_bottom_at": "X", "valence_split_off_energy_eV": 0.29, "valence_spin_splitting_meV": 0, "conduction_spin_splitting_meV": 0, "conduction_spin_splitting_coefficient_α_eV_Å": "under 0.05"}, "measured": ["The measured band gap is 2.23 eV, at 4 K, taken here to be of the form with space group F-43m (quoted by Camargo-Martínez and Baquero, arXiv:1206.3780, 2012).", "A measured gap includes the effects of vibrations and of spin–orbit coupling, which usually narrow it, and an optical one is lower again by the exciton's binding. Where the gap is indirect, a value that isn't said to be direct or indirect may be the lowest direct gap.", "Measured: band gap 2.2 eV (0 K).", "Measured: band gap 2.15 eV (zincblende, 300 K, indirect, excitonic gap, photoluminescence).", "Measured: band gap 2.2 eV (298 K)."], "structure": {"cell": {"a": 5.678}, "sites": [["Al", "4a", 0, 0, 0], ["As", "4c", 0.25, 0.25, 0.25]], "relaxed_in": "r²SCAN", "starting_structure": "a measured one from the Crystallography Open Database"}, "ground_state": {"method": "r²SCAN", "program": "dft", "energy_above_hull_meV_per_atom": 0, "magnetic_order": "none"}, "notes_on_the_results": {"notes": ["Without the coupling, the valence edge at Γ is a threefold level. With it, the edge there is fourfold, counting spins, and a twofold level lies 293 meV lower, which is the split-off energy.", "Without the coupling, the conduction edge isn't a threefold level that lies clear of the other bands, so it gets no split-off energy.", "Spins at the valence edge: the band's two branches lie within 1 meV of each other. At Γ the level is fourfold, or nearly, so no one Rashba coefficient describes it.", "Spins at the conduction edge: the band's two branches lie within 1 meV of each other. Near X they have no splitting that is linear in k, or one with a coefficient under 0.05 eV Å."]}, "run_times": {"this_property": ["r²SCAN+SOC single point with band energies (2 atoms, 6×6×6 k-mesh, with a search for the band edges): 7 s on 4 vCPUs (Intel Xeon)."]}}